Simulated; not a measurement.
{"formula": "Y11In6Si4", "space_group": "I4/mmm", "property": "electric field gradients and quadrupole couplings", "method": {"name": "r²SCAN", "program": "dft", "known_error": "In our tests on 74 crystals, 83 quadrupole couplings of various elements lay typically 10% from the measured ones, and within 25% four times in five, though small ones can be far off."}, "notes": ["The gradients are for atoms at rest. Vzz is the tensor's principal value of largest size. A coupling is the size of eQVzz/h, for the isotope's tabulated quadrupole moment Q (Stone, IAEA, INDC(NDS)-0833, 2021). A site's number counts its element's sites in the structure's order.", "Spin–orbit coupling is left out, which can move the gradients at and beside In. In our tests it moved some heavy elements' by next to nothing, and Bi's in Bi₂Se₃ by over half."], "caution": "Some of these results are doubtful; see the notes after them.", "structure": {"cell": {"a": 11.475, "c": 16.265}, "sites": [["Y", "4e", 0, 0, 0.3317], ["Y", "8h", 0.1679, 0.1679, 0], ["Y", "16n", 0, 0.2506, 0.1868], ["Y", "16n", 0, 0.3465, 0.3992], ["In", "8h", 0.3717, 0.3717, 0], ["In", "16m", 0.2063, 0.2063, 0.3294], ["Si", "4d", 0, 0.5, 0.25], ["Si", "4e", 0, 0, 0.1227], ["Si", "8i", 0.3468, 0, 0]], "relaxed_in": "r²SCAN", "starting_structure": "a calculated one from the Materials Project"}, "values": {"sites": {"Y1": {"Vzz_1e21_V_per_m2": 2.42, "asymmetry": 0.0}, "Y2": {"Vzz_1e21_V_per_m2": -9.43, "asymmetry": 0.02}, "Y3": {"Vzz_1e21_V_per_m2": 2.31, "asymmetry": 0.9}, "Y4": {"Vzz_1e21_V_per_m2": 4.7, "asymmetry": 0.08}, "In1": {"Vzz_1e21_V_per_m2": 3.18, "asymmetry": 0.97, "Vzz_axis": "at right angles to c", "isotope": "115In", "quadrupole_coupling_size_MHz": 59.3, "highest_NQR_line_MHz": 9.09}, "In2": {"Vzz_1e21_V_per_m2": 16.4, "asymmetry": 0.21, "Vzz_axis": "towards a neighbouring In", "isotope": "115In", "quadrupole_coupling_size_MHz": 307, "highest_NQR_line_MHz": 51.0}, "Si1": {"Vzz_1e21_V_per_m2": -0.6, "asymmetry": 0.0}, "Si2": {"Vzz_1e21_V_per_m2": 1.92, "asymmetry": 0.0}, "Si3": {"Vzz_1e21_V_per_m2": 1.16, "asymmetry": 0.29}}}, "ground_state": {"method": "r²SCAN", "program": "dft", "energy_above_hull_meV_per_atom": 0, "magnetic_order": "none"}, "notes_on_the_results": {"notes": ["By Löwdin's projections, In1's p orbital along the axis of Vzz holds 0.75 electrons, and the two across it 0.80 each on average; In2's p orbital along the axis of Vzz holds 0.66 electrons, and the two across it 0.96 each on average. These counts move charge from anions to cations, so they compare only between sites with like neighbours, and to about 0.03 electron. In our tests such counts followed large changes of a gradient, but not always those of about 10%.", "At Y1, Y2, Y3, Y4, Si1, Si2 and Si3, a coarser mesh of k-points may change the gradient by up to a quarter, or by 0.04 × 10²¹ V/m² where it is small.", "Where the asymmetry is near 1, Vzz's sign and axis say little."]}, "run_times": {"this_property": ["r²SCAN single point with electric field gradients, 2 runs (42 atoms): 24 s (75 k-points) and 30 s (5×5×5 k-mesh) on 16 vCPUs (AMD EPYC).", "r²SCAN single point (42 atoms, 5×5×5 k-mesh): 54 s on 16 vCPUs (AMD EPYC).", "Together these used 29 vCPU-minutes."]}}